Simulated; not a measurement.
{"formula": "C15H19CoO", "space_group": "P-1", "property": "band gap", "method": {"name": "HSE06, without phonons or spin–orbit coupling, but for the values that name the coupling", "program": "dft", "known_error": ""}, "notes": ["If this gap lies between the filled and the empty d levels of Co, HSE06 may overstate it, since in pyrite it sets such levels over 1 eV farther apart than GW does (Zhang and Jiang, 2021, Front. Chem. 9, 747972).", "Coordinates of k are in the reciprocal axes of the conventional cell."], "values": {"band_gap_eV": 3.87, "gap_type": "indirect, but nearly direct", "valence_top_at": "zone-boundary point k = (0, 0.5, −0.5)", "conduction_bottom_at": "zone-boundary point k = (−0.5, 0.5, 0.5)", "least_direct_gap_eV": 3.88, "least_direct_gap_at": "zone-boundary point k = (0, 0.5, 0)", "band_gap_with_spin_orbit_eV": 3.86}, "structure": {"cell": {"a": 7.372, "b": 8.35, "c": 11.555, "alpha": 92.63, "beta": 104.01, "gamma": 113.34}, "sites": [["Co", "2i", 0.1777, 0.3182, 0.2189], ["H", "2i", 0.0138, 0.3872, 0.8197], ["H", "2i", 0.0074, 0.1015, 0.7287], ["H", "2i", 0.0888, 0.6303, 0.338], ["H", "2i", 0.088, 0.8036, 0.5152], ["H", "2i", 0.0915, 0.1147, 0.8875], ["H", "2i", 0.1433, 0.1808, 0.4802], ["H", "2i", 0.1379, 0.3904, 0.499], ["H", "2i", 0.1549, 0.65, 0.0231], ["H", "2i", 0.1811, 0.4518, 0.7272], ["H", "2i", 0.1695, 0.8655, 0.0482], ["H", "2i", 0.2691, 0.1626, 0.8015], ["H", "2i", 0.3104, 0.4356, 0.0137], ["H", "2i", 0.3156, 0.9545, 0.2504], ["H", "2i", 0.3783, 0.8336, 0.0184], ["H", "2i", 0.3714, 0.1606, 0.0975], ["H", "2i", 0.3911, 0.6758, 0.2057], ["H", "2i", 0.419, 0.9673, 0.7342], ["H", "2i", 0.4972, 0.4473, 0.5927], ["H", "2i", 0.5169, 0.0562, 0.6128], ["C", "2i", 0.0086, 0.7514, 0.6795], ["C", "2i", 0.0387, 0.4506, 0.7407], ["C", "2i", 0.0502, 0.6316, 0.7588], ["C", "2i", 0.0495, 0.2539, 0.4531], ["C", "2i", 0.0742, 0.8866, 0.7852], ["C", "2i", 0.1162, 0.7662, 0.8639], ["C", "2i", 0.1123, 0.0753, 0.8017], ["C", "2i", 0.2094, 0.7798, 0.9948], ["C", "2i", 0.3617, 0.4247, 0.1077], ["C", "2i", 0.3916, 0.2784, 0.1519], ["C", "2i", 0.4075, 0.5531, 0.2091], ["C", "2i", 0.4593, 0.3172, 0.2821], ["C", "2i", 0.4667, 0.488, 0.3164], ["C", "2i", 0.4681, 0.0215, 0.3152], ["C", "2i", 0.4955, 0.7958, 0.6334], ["O", "2i", 0.427, 0.7422, 0.5241]], "relaxed_in": "r²SCAN+rVV10", "starting_structure": "a measured one from the Crystallography Open Database"}, "ground_state": {"method": "r²SCAN+rVV10", "program": "dft", "energy_above_hull_meV_per_atom": 169, "band_gap_eV": 2.87, "magnetic_order": "none"}, "notes_on_the_results": {"notes": ["The gap with spin–orbit coupling is HSE06's, less the 0.01 eV that the coupling takes from the gap in r²SCAN on this structure.", "The remaining notes are on the crystal's structure and ground state.", "Its volume ends 5% smaller than in the measured structure from which it began. The calculation leaves out thermal and zero-point expansion."]}, "run_times": {"this_property": ["HSE06 single point with band energies (72 atoms, 18 k-points, bands at 8 k-points): 1.7 min on 32 vCPUs (Intel Xeon).", "r²SCAN single point, 2 runs (72 atoms): 7 s (18 k-points) and 30 s (75 k-points) on 16 vCPUs.", "r²SCAN single point with band energies, 2 runs (72 atoms, 18 k-points): 22 s (bands at 46 k-points) and 59 s (bands at 96 k-points) on 16 vCPUs.", "r²SCAN+SOC single point with band energies (72 atoms, 18 k-points, with a search for the band edges over many further k-points): 21 s on 16 vCPUs (AMD EPYC).", "Together these used 92 vCPU-minutes.", "Of these, the runs added for a study of the band edges with spin–orbit coupling (methods run: r²SCAN, r²SCAN+SOC) used 37 vCPU-minutes.", "A calculation may also rest on runs that weren't added for it."]}}